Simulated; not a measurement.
{"formula": "Cd3Te2S", "space_group": "P3m1", "property": "Seebeck coefficient against doping and temperature", "of": {"carriers": "holes"}, "method": {"name": "Boltzmann equation at a constant relaxation time, on r²SCAN's bands with spin–orbit coupling and without rVV10", "program": "The DFT code and BoltzTraP2 26.3.1", "known_error": "In our tests on 18 doped crystals with gaps under 1 eV in r²SCAN, it missed 76 measured coefficients by 24 μV/K in the median, and nine in ten by under 100. Our checks add no k-points between the lines that a note describes, so a value can occasionally be off by several times what they show, above all where many bands cross near an edge, as in a supercell."}, "notes": ["The undoped values hang on the gap, and the coefficient above all on the assumption that electrons and holes have the same relaxation time. At 300 K they hold only for a perfect crystal, since a real one's defects can outnumber so few carriers.", "Each mass is that of one parabolic band with as many holes and the same conductivity or Seebeck coefficient. Those are of the holes alone, and count the undoped crystal's own among them.", "While one sign of carrier conducts, the coefficient depends on how the relaxation time changes with energy, and not on its length. The second set of values has scattering in proportion to the density of states, which in doped crystals missed measurements by more, nearly always falling short, and sometimes had the wrong sign.", "Doping only moves the Fermi level in the static crystal's bands, which is crude at 10²¹ per cm³. Phonon drag and polarons are left out, and whether the crystal can be so doped or so heated isn't calculated.", "The remaining notes are on the crystal's structure and ground state.", "The ground state's two gaps alone don't show whether spin–orbit coupling has inverted the bands.", "Without spin–orbit coupling, a narrow gap in r²SCAN+rVV10 of a compound of Sb, Te, Hg or Tl can be too wide as well as too narrow.", "With spin–orbit coupling a gap in r²SCAN+rVV10 is usually too narrow, unless the bands are inverted, so it needn't be nearer the real one than the gap without."], "caution": "Some of these results are doubtful; see the notes after them.", "values": {"net_doping_per_cm3": [1e+18, 1e+19, 1e+20, 1e+21], "seebeck_coefficient_microvolt_per_K": {"300 K": [391, 205, 59, 37], "600 K": [250, 286, 115, 65], "900 K": [-74, 246, 167, 89]}, "seebeck_coefficient_with_scattering_by_density_of_states_microvolt_per_K": {"300 K": [319, 140, 29, 11], "600 K": [-204, 200, 65, 14], "900 K": [-220, -83, 92, 19]}, "seebeck_coefficient_by_axis_microvolt_per_K": {"a": {"300 K": [392, 206, 59, 37], "600 K": [313, 287, 115, 65], "900 K": [2, 276, 167, 88]}, "c": {"300 K": [350, 159, 38, 42], "600 K": [-390, 183, 146, 87], "900 K": [-318, -266, 221, 125]}}, "conductivity_over_relaxation_time_1e18_per_ohm_m_s": {"300 K": [0.089, 0.82, 5.6, 25], "600 K": [0.093, 0.62, 4.8, 26], "900 K": [0.41, 0.59, 4.2, 25]}, "conductivity_over_relaxation_time_by_axis_1e18_per_ohm_m_s": {"a": {"300 K": [0.13, 1.2, 8.3, 37], "600 K": [0.13, 0.92, 7.2, 37], "900 K": [0.47, 0.83, 6.2, 37]}, "c": {"300 K": [0.005, 0.042, 0.14, 3.0], "600 K": [0.025, 0.027, 0.15, 3.0], "900 K": [0.29, 0.097, 0.18, 2.9]}}, "undoped_seebeck_coefficient_microvolt_per_K": {"300 K": -249, "600 K": -157, "900 K": -128}, "undoped_seebeck_coefficient_with_scattering_by_density_of_states_microvolt_per_K": {"300 K": -564, "600 K": -301, "900 K": -214}, "undoped_seebeck_coefficient_by_axis_microvolt_per_K": {"a": {"300 K": -117, "600 K": -75, "900 K": -63}, "c": {"300 K": -651, "600 K": -391, "900 K": -305}}, "undoped_conductivity_over_relaxation_time_1e18_per_ohm_m_s": {"300 K": 0.0013, "600 K": 0.089, "900 K": 0.45}, "undoped_conductivity_over_relaxation_time_by_axis_1e18_per_ohm_m_s": {"a": {"300 K": 0.0014, "600 K": 0.099, "900 K": 0.49}, "c": {"300 K": 0.00094, "600 K": 0.07, "900 K": 0.36}}, "undoped_carriers_of_each_sign_per_cm3": {"300 K": 3900000000000000.0, "600 K": 3.5e+17, "900 K": 2.1e+18}, "fermi_level_below_the_valence_band_top_eV": {"300 K": [-0.05, 0.01, 0.13, 0.46], "600 K": [-0.17, -0.05, 0.11, 0.45], "900 K": [-0.24, -0.13, 0.07, 0.43]}, "conductivity_mass_in_electron_masses": {"300 K": [0.32, 0.34, 0.51, 1.1], "600 K": [0.44, 0.45, 0.58, 1.1], "900 K": [0.56, 0.57, 0.68, 1.1]}, "seebeck_mass_in_electron_masses": {"300 K": [0.45, 0.47, 0.43, 1.2], "600 K": [0.47, 0.47, 0.46, 1.1], "900 K": [0.5, 0.5, 0.52, 1.1]}, "highest_power_factor_over_relaxation_time_1e10_W_per_m_K2_s": {"300 K": 3.7, "600 K": 11, "900 K": 20}, "doping_at_that_power_factor_per_cm3": {"300 K": 2e+19, "600 K": 1e+21, "900 K": 1e+21}, "seebeck_coefficient_at_that_power_factor_microvolt_per_K": {"300 K": 156, "600 K": 65, "900 K": 89}, "with_a_coefficient_of_at_least_100_microvolt_per_K": {"highest_power_factor_over_relaxation_time_1e10_W_per_m_K2_s": {"600 K": 7.2, "900 K": 15}, "doping_at_that_power_factor_per_cm3": {"600 K": 5e+19, "900 K": 5e+20}, "seebeck_coefficient_at_that_power_factor_microvolt_per_K": {"600 K": 168, "900 K": 100}}, "gap_of_these_bands_eV": 0.34}, "structure": {"cell": {"a": 4.448, "c": 10.931}, "sites": [["Cd", "1a", 0, 0, 0], ["Cd", "1b", "1/3", "2/3", 0.356], ["Cd", "1c", "2/3", "1/3", 0.6456], ["Te", "1a", 0, 0, 0.7436], ["Te", "1b", "1/3", "2/3", 0.0978], ["S", "1c", "2/3", "1/3", 0.4141]], "relaxed_in": "r²SCAN+rVV10", "starting_structure": "a calculated one from the Alexandria database"}, "ground_state": {"method": "r²SCAN+rVV10", "program": "dft", "energy_above_hull_meV_per_atom": 45, "magnetic_order": "none"}, "notes_on_the_results": {"notes": ["The undoped crystal's own electrons and holes change the coefficient by 10 μV/K or more up to 10¹⁸ per cm³ at 600 K and up to 10¹⁹ at 900 K, and the second set's often at heavier doping and lower temperature too. Those values, of which some even have their sign reversed, hang on the gap, and on giving electrons and holes the same relaxation time. r²SCAN usually makes a gap too narrow. HSE06 gives these bands a gap of 0.70 eV.", "The bands have a gap of 0.34 eV, against a gap of 0.60 eV without spin–orbit coupling.", "Within 0.3 eV of their top, the valence bands have maxima at Γ (one valley).", "The sums count the calculated bands' states within 1.2 eV of the band edges, with BoltzTraP2's limit on the Fermi function's argument (fd._FD_XMAX) set to 60. For the second set, our script finds the mean squared velocity at each energy in bins of 0.005 meV, on up to eight randomly shifted k-meshes.", "BoltzTraP2 interpolated the bands from 248 k-points that symmetry leaves distinct, and misses further points near the edges by about 1 meV. The crystal's lattice planes lie up to 10.9 Å apart, so each k-point near a band edge was put on a line of 12 across the zone, at right angles to those planes. As a check, the sums were repeated with lines of half as many, and with a Fourier series that is smoother from one line to the next, each time with other random shifts. That changes the given tables of Seebeck coefficients and conductivities by 4% or less, with a coefficient's size taken as at least 86 μV/K and at most 500.", "The values without an axis are for grains of all orientations side by side. It can conduct under 5% as well along c as it does at best, so the coefficient there is of little use, and a few carriers of the other sign can set it.", "The highest power factor is sought among the dopings of 10¹⁷ to 10²¹ per cm³ that give the coefficient the carriers' own sign, and leave the Fermi level within 0.5 eV of the gap. At 600 and 900 K it is still rising at one of those limits. At 600 and 900 K its coefficient is under 100 μV/K in size, so the carriers' own conduction of heat would leave a poor thermoelectric."]}, "run_times": {"this_property": ["r²SCAN single point, 2 runs (6 atoms): 7 s (243 k-points) and 10 s (75 k-points) on 4 vCPUs.", "r²SCAN single point with band energies, 2 runs (6 atoms, 144 k-points): 7 s (bands at 3 k-points) and 10 s (bands at 69 k-points) on 4 vCPUs.", "r²SCAN+SOC single point with band energies, 5 runs (6 atoms, 144 k-points): from 17 s (bands at 16 k-points) to 3.2 min (bands at 155 k-points) on 4 vCPUs, summing to 8.2 min.", "BoltzTraP2, band interpolation and Boltzmann transport, 3 runs (6 atoms, 12 bands): from 20 s (248 irreducible k-points) to 23 s (191 irreducible k-points) on 4 vCPUs (AMD EPYC), summing to 65 s.", "BoltzTraP2, band interpolation and search for valleys (6 atoms, 12 bands, 99 irreducible k-points): 7 s on 4 vCPUs (Intel Xeon).", "Together these used 40 vCPU-minutes."]}}